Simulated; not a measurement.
{"formula": "AgAuTeSe3", "space_group": "P2_1/m", "property": "point defect", "of": {"defect": "F on Se's site", "site": ["Se", "2e", 0.3977, 0.25, 0.35]}, "method": {"name": "r²SCAN+rVV10 supercell at one k-point, searched from several starting structures in PBEsol, corrected for its size, and set against HSE06's band edges", "program": "VASP 6.6.1, with our DFT code for the band edges and the permittivity, and pydefect 0.10.1 for the correction", "known_error": "Twenty donors' levels were 0.15 eV from measured ones on average, but the seven deeper than 0.1 eV were 0.4 off and the worst 1.4; formation energies were 0.5 eV off for Schottky and Frenkel pairs, nearly all in halides, and a like calculation of neutral oxygen vacancies was 0.8 eV off; those tests had no host whose gap r²SCAN closes."}, "notes": ["F₂ is taken as no richer than at 1000 K and 1 bar, and all else is at 0 K.", "The remaining notes are on the crystal's structure and ground state.", "r²SCAN+rVV10 puts Cu's and Ag's filled d levels too high, so such a compound's gap is typically 0.6 to 1.1 eV too narrow, and can close."], "caution": "Some of these results are doubtful; see the notes after them.", "structure": {"cell": {"a": 4.437, "b": 7.856, "c": 8.646, "beta": 96.69}, "sites": [["Ag", "2e", 0.4893, 0.25, 0.6482], ["Au", "2a", 0, 0, 0], ["Te", "2e", 0.3828, 0.25, 0.9502], ["Se", "2e", 0.3977, 0.25, 0.35], ["Se", "4f", 0.0628, 0.0102, 0.2923]], "relaxed_in": "r²SCAN+rVV10", "starting_structure": "a calculated one, made by putting other elements into a structure from the Materials Project or the Crystallography Open Database and relaxing it with the learned potential PET-OMat"}, "values": {"host_band_gap_eV": 0.22, "stable_charges": [1, 0], "transition_levels": [{"charges": "+1/0", "above_valence_band_eV": 0.07, "below_conduction_band_eV": 0.15}], "formation_energy_with_fermi_level_at_valence_band_top_eV": {"+1": 1.82, "0": 1.89, "-1": 2.24}, "formation_energy_with_fermi_level_in_mid_gap_eV": 1.89, "growth_for_these_energies": {"favours_the_defect": "most", "chemical_potentials_from_elements_at_0_K_eV": {"F": -2.81, "Se": -0.05}, "in_equilibrium_with": ["the phases into which the crystal would decompose, in its place", "solid AgSe₂ (structure by analogy)", "solid Ag₂Se from the Materials Project", "solid AgAuSe₄ (structure by analogy)", "solid Au₃Te₆Se₄ from OQMD", "solid TeF₄ from the Materials Project"]}, "unpaired_electrons": {"+1": 0, "0": 1}}, "ground_state": {"method": "r²SCAN+rVV10", "program": "our DFT code", "energy_above_hull_meV_per_atom": 36, "magnetic_order": "none"}, "notes_on_the_results": {"notes": ["Charges from +3 to −1 were calculated, in a supercell of 48 atoms whose images lie 11.6 Å apart. There, at one mean-value k-point, away from Γ, VASP relaxed 19 defect structures with PBEsol, and then, with r²SCAN+rVV10, the best at each charge that the defect held. A relaxation stops, often at its first step in the second functional, once it is predicted to gain under 4 meV more in the first or 8 meV in the second, and that gain is counted. One that runs out of steps may have up to 50 meV left. The size correction (after Kumagai and Oba) uses a static permittivity of 11 to 28 by axis, from our DFT code's perturbation theory with r²SCAN. That functional gives this crystal next to no gap, so the permittivity is a rough one, from a coarse k-mesh that avoids the points of high symmetry, and with the response to a field in HSE06. Of two sites it is on the one that is lowest at a charge of +1, by 0.09 eV in PBEsol. Its other charges were started only there, and on another site its levels may differ.", "Aligned by the mean electrostatic potential, HSE06's valence-band top lies 0.25 eV below r²SCAN+rVV10's, and its conduction-band bottom 0.08 eV above r²SCAN+rVV10's, whose bands overlap by 0.10 eV with the supercell's settings. Since its bands meet or nearly do, r²SCAN+rVV10's edges needn't be the same states as HSE06's, so whatever rests on them is rough. Spin–orbit coupling is left out, and may narrow that gap by up to a few tenths of an eV. Unless it is said below, a deep level stays put while those edges move, so its depth changes by that edge's shift.", "No negative state was found to be stable in the gap (though the crossing (0/−1) lies only 0.12 eV inside the conduction band).", "At a charge of +1, it has 1 Se at 2.02 Å and 1 Ag at 2.27 Å, where Se had 2 Se at 2.42 Å and 1 Ag at 2.56 Å (of which 1 Se is now 3.37 Å away), and lies 1.0 Å off the site. At a charge of 0, with one unpaired electron and 62% of the atoms' spin on one Se and one Te, it has 1 Se at 2.03 Å and 1 Ag at 2.26 Å, where Se had 2 Se at 2.42 Å and 1 Ag at 2.56 Å (of which 1 Se is now 3.22 Å away), and lies 1.0 Å off the site.", "At a charge of −1 it or the atoms near it can rearrange, but the best such structure that was found misses being stable by 0.12 eV where it comes nearest: it has 1 Se at 2.10 Å and 1 Ag at 2.25 Å, where Se had 2 Se at 2.42 Å and 1 Ag at 2.56 Å (of which 1 Se is now 3.31 Å away), and lies 1.3 Å off the site.", "These energies put the crystal 36 meV per atom above its competing phases of other formulas, so it is taken as level with them, which narrows the chemical potentials' range or fixes them.", "The level (+1/0) lies inside r²SCAN's own valence band, and would leave the gap if it moved with that edge to HSE06's. The level (+1/0) lies so near the valence-band top that the charge +1 may not be stable. Only the nearest neighbours are listed, so longer bonds may be left out."]}, "run_times": {"this_property": ["Our DFT code, r²SCAN single point, 2 runs (12 atoms): 9 s (45 k-points) and 44 s (300 k-points) on 4 vCPUs (Intel Xeon 6975P-C).", "Our DFT code, r²SCAN single point with band energies, 3 runs (12 atoms): from 22 s (160 k-points, bands at 10 k-points) to 40 s (160 k-points, bands at 248 k-points) on 4 vCPUs, summing to 85 s.", "Our DFT code, HSE06 single point with band energies (12 atoms, 54 k-points, bands at 7 k-points): 5.2 min on 16 vCPUs (Intel Xeon Platinum 8488C).", "Our DFT code, HSE06 single point (12 atoms, 54 k-points): 3.8 min on 16 vCPUs (AMD EPYC).", "Our DFT code, r²SCAN DFPT permittivity and Born charges with their ground state, stopped by an error (12 atoms, 45 k-points): 8.2 min on 16 vCPUs (Intel Xeon).", "Our DFT code, HSE06 DFPT permittivity and Born charges with their ground state (12 atoms, 45 k-points): 31 min on 32 vCPUs (AMD EPYC).", "Our DFT code, r²SCAN DFPT Γ-point phonons with their ground state (12 atoms, 45 k-points): 69 min on 4 vCPUs (Intel Xeon 6975P-C).", "pydefect, finite-size charge corrections, 17 runs: 2 to 3 s each on 4 vCPUs, summing to 39 s.", "Its runs, timed or not, include those on the perfect crystal, and any on an element, but not those behind its hull of competing phases."]}}